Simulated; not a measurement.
{"formula": "GdAl2", "space_group": "Fd-3m", "property": "the elastic constants, and the bulk, shear and Young's moduli, in a hybrid", "method": {"name": "small strains in a hybrid, starting from the crystal as relaxed in B3LYP", "program": "dft", "run_in": "B3LYP", "in_general": "The crystal is strained slightly along each independent direction, in the hybrid that relaxed it and its own magnetic order. Each cell's atoms are relaxed on a coarse k-mesh, and r²SCAN's change of stress on a fine one corrects for that, except in a magnetic or correlated insulator, or where a strain nearly closes r²SCAN's gap. The moduli are Hill's means at 0 K. The DFT code relaxes the crystal and each strained cell's atoms, and gives the stresses. Our own scripts combine them and fit the constants.", "caveats": ["Those differ slightly, which adds to the error of any difference between the runs, and can by itself fail a check."]}, "caution": "Some of these results are doubtful; see the notes after them.", "values": {"bulk_modulus_in_GPa": 75, "shear_modulus_in_GPa": 56, "Young's_modulus_in_GPa": 134}, "structure": {"origin_choice": 2, "cell": {"a": 7.97}, "sites": [["Gd", "8a", 0.125, 0.125, 0.125], ["Al", "16d", 0.5, 0.5, 0.5]], "relaxed_in": "B3LYP", "starting_structure": "a calculated one from the Materials Project"}, "notes_on_the_results": {"notes": ["The DFT code strained the relaxed crystal in B3LYP. Its largest moment is 7.22 μB. Its stresses are corrected for a coarse k-mesh by runs of r²SCAN. r²SCAN has next to no gap there, so that correction is rough. With unscreened exchange a metal's shear constants may be further off.", "Elastic constants in GPa (atoms relaxed under strains of about 2%): C₁₁ = 160, C₁₂ = 32.1, C₄₄ = 50.6.", "A polycrystal, by Hill's mean: bulk modulus 74.7 GPa, shear modulus 55.5 GPa, Young's modulus 134 GPa, Poisson's ratio 0.20.", "With 216 k-points on the coarse mesh in place of 125, the bulk and shear moduli are 74.2 and 56.2 GPa, and single strains' stiffnesses move by up to 2%.", "Held at the hybrid's lattice and not its own, and with its atoms relaxed, r²SCAN gives a bulk modulus of 72.1 GPa and a shear modulus of 62.9 GPa."], "on_the_method": {"caveats": ["The DFT code strained the relaxed crystal in B3LYP. Its largest moment is 7.22 μB. Its stresses are corrected for a coarse k-mesh by runs of r²SCAN.", "r²SCAN has next to no gap there, so that correction is rough. With unscreened exchange a metal's shear constants may be further off.", "With 216 k-points on the coarse mesh in place of 125, the bulk and shear moduli are 74.2 and 56.2 GPa, and single strains' stiffnesses move by up to 2%."]}}, "run_times": {"this_calculation": ["r²SCAN relaxation in a fixed cell for the elastic constants, 3 runs (6 atoms, 12×12×12 k-mesh, spin-polarised): from 9 s (1 step) to 94 s (3 steps) on 16 vCPUs, summing to 2.6 min.", "B3LYP relaxation in a fixed cell for the elastic constants, 3 runs (6 atoms, 5×5×5 k-mesh, spin-polarised): from 32 s (1 step) to 2.6 min (3 steps) on 16 vCPUs, summing to 5.3 min.", "r²SCAN single point for the elastic constants, 5 runs (6 atoms, spin-polarised): from 6 s (5×5×5 k-mesh) to 10 s (6×6×6 k-mesh) on 4 vCPUs (AMD EPYC), summing to 41 s.", "r²SCAN single point for the elastic constants (6 atoms, 12×12×12 k-mesh, spin-polarised): 20 s on 4 vCPUs (AMD EPYC).", "r²SCAN single point for the elastic constants, 2 runs (6 atoms, 12×12×12 k-mesh, spin-polarised): 18 to 19 s each on 16 vCPUs (AMD EPYC).", "B3LYP single point for the elastic constants, 2 runs (6 atoms, 6×6×6 k-mesh, spin-polarised): 3.2 to 3.7 min each on 16 vCPUs (Intel Xeon).", "Together these used 4.2 vCPU-hours."]}}